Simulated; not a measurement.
{"formula": "Ba4SrMo3O12", "space_group": "Immm", "property": "relaxed structure and formation energy", "method": {"name": "r²SCAN+U (U = 2.7 eV on Mo)", "program": "dft", "known_error": "On oxides and halides with a U in our tests, it missed measured formation enthalpies by 0.03 eV per atom and volumes by 1% on average. Its competing phases and elements may have used any of our builds. Put on one zero, their energies agreed within 0.13 meV per atom in nine of ten, but about one magnetic run in fifty ended in another state."}, "notes": ["A learned potential took the relaxation's first steps, and DFT finished it. No distortion of lower symmetry was looked for, except any that an order of spins or orbitals brings, so the crystal may be unstable against one.", "The hull is built from a list of measured and predicted phases of these elements, in the same method. Most of those were relaxed by a learned potential and then loosely by DFT, which in a few left the potential's cell as it was.", "The energies of the metals with a U, and of O₂, F₂ and Cl₂, each have a shift that is fitted to measured formation enthalpies.", "A label such as Mo1 counts that element's sites, in the structure's order.", "The formation energy is relative to bcc Ba, fcc Sr (ferromagnetic in r²SCAN, unlike the real metal; the moments lower that metal by about 8 meV per Sr atom), Mo's fitted energy and O₂'s fitted energy.", "Our list of phases has no other structure of this formula, so none was compared.", "The gap in r²SCAN+U may be too narrow, but a U on Mo or W can also open a gap in a crystal that is really a metal.", "r²SCAN+U can choose the wrong magnetic order, or give one to a crystal that really has none.", "With a U, an order of the d orbitals can distort a crystal far more than it really does."], "caution": "Some of these results are doubtful; see the notes after them.", "structure": {"cell": {"a": 8.321, "b": 8.398, "c": 8.429}, "sites": [["Ba", "8k", 0.25, 0.25, 0.25], ["Sr", "2a", 0, 0, 0], ["Mo", "2b", 0, 0.5, 0.5], ["Mo", "2c", 0.5, 0.5, 0], ["Mo", "2d", 0.5, 0, 0.5], ["O", "4e", 0.2781, 0, 0], ["O", "4f", 0.248, 0.5, 0], ["O", "4g", 0, 0.2792, 0], ["O", "4h", 0, 0.2568, 0.5], ["O", "4i", 0, 0, 0.271], ["O", "4j", 0.5, 0, 0.2515]], "relaxed_in": "r²SCAN+U (U = 2.7 eV on Mo)", "before_relaxation": {"source": "a calculated one from the Alexandria database", "space_group": "Im-3m", "cell": {"a": 8.5}, "sites": [["Ba", "8c", 0.25, 0.25, 0.25], ["Sr", "2a", 0, 0, 0], ["Mo", "6b", 0, 0.5, 0.5], ["O", "12d", 0.25, 0, 0.5], ["O", "12e", 0.2756, 0, 0]]}}, "values": {"formation_energy_eV_per_atom": -2.691, "energy_above_hull_meV_per_atom": 53, "band_gap_eV": 0.71, "density_g_per_cm3": 6.3, "volume_Å3_per_atom": 14.73, "magnetic_order": "antiferromagnetic", "kind_of_order_is_decided_in_this_method": true, "net_moment_μB_per_formula_unit": 0.0, "dimensions_of_bonding": 3, "is_polar": false, "nearest_neighbours_Å": {"Mo–O": 1.85, "Sr–O": 2.28, "Ba–O": 2.96}, "neighbours": {"Ba": "12 O (6 at 2.96, 4 at 2.97 and 2 at 2.98 Å) [BaO₁₂ cuboctahedron]", "Sr": "6 O (2 at 2.28, 2 at 2.31 and 2 at 2.34 Å) [SrO₆ octahedron]", "Mo1 and Mo3": "6 O at 1.85 to 2.12 Å [MoO₆ octahedron, uneven bonds]", "Mo2": "6 O (2 at 1.93, 2 at 2.10 and 2 at 2.16 Å) [MoO₆ octahedron, uneven bonds]", "O1, O3 and O5": "1 Mo at 1.85 to 1.93 Å, 1 Sr at 2.28 to 2.34 Å and 4 Ba at 2.96 to 2.98 Å", "O2, O4 and O6": "2 Mo at 2.04 to 2.16 Å (180° apart) and 4 Ba at 2.96 to 2.97 Å"}, "shortest_distances_of_other_pairs_Å": {"Ba–Sr": 3.63, "Ba–Mo": 3.63}, "lowest_mixture_of_other_formulas": [{"formula": "Ba2SrMoO6", "space_group": "P2_1/c", "share_of_atoms": 0.5, "formation_energy_eV_per_atom": -2.845, "structure_is_from": "Alexandria"}, {"formula": "BaMoO3", "space_group": "P4/mmm", "share_of_atoms": 0.5, "formation_energy_eV_per_atom": -2.641, "structure_is_by_analogy": true}], "energy_above_that_mixture_meV_per_atom": 53}, "notes_on_the_results": {"notes": ["The crystal's structure is within 0.1 Å of space group I4/mmm.", "The crystal's relaxation began in space group Im-3m with 20 atoms in the primitive cell, and didn't keep that symmetry.", "Through its 12 O, Ba shares faces with 6 Ba, 2 Sr and 6 Mo, and corners with 12 Ba. Through its 6 O, Sr shares faces with 8 Ba, and corners with 6 Mo. Through its 6 O, each Mo shares faces with 8 Ba, and corners with 2 Sr and 4 Mo (Mo–O–Mo 180°).", "Occupations of the d shells' natural orbitals, out of 1 for each spin, with U = 2.7 eV on Mo: Mo2, majority 0.96, 0.95, 0.38, 0.34, 0.30 and minority 0.35, 0.28, 0.24, 0.22, 0.16; Mo1, majority 0.97, 0.41, 0.37, 0.35, 0.34 and minority 0.39, 0.34, 0.33, 0.30, 0.27; Mo3, majority 0.96, 0.41, 0.39, 0.38, 0.34 and minority 0.39, 0.34, 0.32, 0.30, 0.22.", "The electrons with a U may settle in several states, and this is the lowest that a search found in this cell. The orbitals with a U have less symmetry than the starting structure, and the atoms were free to follow.", "Whether the band gap is direct is left open, since the calculated cell, of 40 atoms, is nearly 8 copies of a smaller one, whose bands it folds together."]}, "run_times": {"relaxation_and_ground_state": ["The learned potential PET-MAD, first guess at the structure, which DFT may not use (20 atoms): 16 s on 4 vCPUs (AMD EPYC).", "r²SCAN+U single point, 3 runs (20 atoms, 32 k-points, spin-polarised): 41 s to 8.7 min each on 4 vCPUs (Intel Xeon), summing to 11 min.", "r²SCAN+U search for the lowest filling of the orbitals, 3 runs (spin-polarised, light settings): from 65 s (40 atoms, 4 k-points) to 14 min (20 atoms, 2×2×2 k-mesh) on 4 vCPUs (Intel Xeon), summing to 26 min.", "r²SCAN+U relaxation, 9 runs: from 13 s (20 atoms, 5×5×5 k-mesh, spin-polarised, 5 steps) to 55 s (40 atoms, 36 k-points, spin-polarised, 8 steps) on 16 vCPUs, summing to 3.9 min.", "r²SCAN+U single point, 12 runs (20 atoms): from 23 s (45 k-points, light settings) to 56 s (32 k-points, spin-polarised) on 4 vCPUs (Intel Xeon), summing to 7.4 min.", "r²SCAN+U single point, 13 runs (spin-polarised): from 10 s to 21 s (both of those: 40 atoms, 3×3×3 k-mesh, light settings) on 16 vCPUs, summing to 3.0 min.", "r²SCAN+U single point with band energies, 2 runs (40 atoms, 96 k-points, spin-polarised): 65 s (bands at 19 k-points) and 73 s (bands at 73 k-points) on 16 vCPUs.", "Together these used 5.4 vCPU-hours."]}}